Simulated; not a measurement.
{"formula": "YTaO4", "space_group": "P2/c", "property": "barrier to an ion's migration", "of": {"ion": "O", "charge": -2, "mechanism": "vacancy", "path": "the easiest"}, "method": {"name": "HSE06 in a supercell, on paths from nudged elastic bands in the learned potential PET-MAD", "program": "The DFT code, with UPET 0.3.1 and ASE 3.30 for the paths", "known_error": "In our tests on 21 barriers of charged defects in insulators, nearly all of them vacancies, HSE06 missed the measured one by 0.16 eV on average and was too low in 17, where r²SCAN missed by 0.13 eV."}, "notes": ["The barrier is the least energy, above the lowest form of one isolated vacancy, at which the hops that were found join into an endless path. The energy to make the vacancy, its binding to other defects, and zero-point motion are left out.", "The supercell has 48 atoms and repeats every 8.8 Å, with the crystal's lattice held. The vacancy is made by removing O²⁻, against a uniform background charge, so no polaron goes with it. The lattice is r²SCAN's, and HSE06's own could give another barrier. The potential has no notion of charge, so its own energies may be those of another charge.", "The potential's own values come from structures that the learned potential PET-MAD relaxed and DFT didn't. The potential was trained on r²SCAN, and has no notion of charge.", "HSE06 samples the supercell's whole zone with one special k-point.", "The limiting hop is that of DFT's path, and needn't be the one that sets the potential's own barrier.", "Within one search, any second potential only recalculates the energies, with no atom moved, and its figures aren't given here.", "An element's sites are numbered in the order in which the structure lists them.", "Fixed settings of the search for hops, unless a run says otherwise: BFGS relaxes the defect's forms to 0.015 eV/Å or for 150 steps, whichever comes first. A band starts with 5 to 9 images between its ends, and has springs of 1 eV/Å² and the improved tangent. FIRE moves it to 0.3 eV/Å or for 25 steps, and then, with its top image climbing and looser limits for the others, to 0.04 eV/Å or for 80 steps. A band that passes a resting place is split there. A top image that hasn't settled is then moved on its own, by BFGS. A hop is given up if its ends relax to other places, if over 0.12 eV/Å is left on its top image, or if an atom jumps over 2.2 Å between images. In a larger cell BFGS relaxes each form and saddle to 0.01 eV/Å or for 110 steps, with a saddle kept from moving along its band. Any band still running 120 minutes into the search is stopped, and so is any relaxation at 180 minutes.", "Fixed settings of DFT's correction of a hop: it takes up to 10 quasi-Newton steps, which start from the potential's force constants and move no atom over 0.2 Å. They end once the next is predicted to change the energy by under 0.02 eV, or 0.06 after the last that is allowed, and that change is added. A saddle whose first forces reach 0.15 eV/Å (rms) is also tested by a step off it, if any step is left. HSE06 takes its own such steps after the semilocal functional's, from that one's geometry and force constants wherever it has settled the cell.", "The values leave out spin–orbit coupling.", "The remaining notes are on the crystal's structure and ground state.", "In a wide-gap oxide of Ti, V, Nb, Ta, Mo or W, the gap in r²SCAN is typically 0 to 15% below the measured edge of absorption, by our tests."], "caution": "Some of these results are doubtful; see the notes after them.", "values": {"barrier_eV": 1.04, "path_crosses_the_crystal": "along c", "hops_calculated_in_DFT": [{"between": "O1 and O1", "length_Å": 2.85, "direction": "in the ac plane", "saddle_above_the_lowest_form_eV": 0.92}, {"between": "O1 and O1", "length_Å": 3.01, "saddle_above_the_lowest_form_eV": 1.04}, {"between": "O2 and O1", "length_Å": 2.68, "saddle_above_the_lowest_form_eV": 1.08}, {"between": "O2 and O1", "length_Å": 2.83, "saddle_above_the_lowest_form_eV": 1.11}, {"between": "O1 and O1", "length_Å": 2.81, "direction": "in the bc plane", "saddle_above_the_lowest_form_eV": 1.19}], "energy_above_the_lowest_form_eV": {"O2": 0.0, "O1": 0.2}, "neighbours_of_the_moving_ion": {"at_the_limiting_saddle": "2 Ta at 2.05 Å and 4 O at 2.54 to 2.76 Å", "nearest_other_atom_there": "O at 3.04 Å", "nearest_Ta_there_had_they_not_moved": "2.13 Å", "nearest_Ta_when_it_is_on_its_lattice_site": "1 at 1.87 Å"}, "by_the_learned_potential_alone": {"barrier_without_size_correction_eV": null, "energies_along_the_limiting_hop_without_size_correction_eV": [0.35, 0.6, 1.03, 1.22, 1.06, 0.63, 0.37], "limiting_hop_bows_by_Å": 0.0}}, "structure": {"cell": {"a": 5.115, "b": 5.459, "c": 5.305, "beta": 96.47}, "sites": [["Y", "2e", 0, 0.2339, 0.25], ["Ta", "2f", 0.5, 0.6947, 0.25], ["O", "4g", 0.2513, 0.0841, 0.5994], ["O", "4g", 0.2683, 0.4367, 0.9925]], "relaxed_in": "r²SCAN", "starting_structure": "a measured one from the Crystallography Open Database"}, "ground_state": {"method": "r²SCAN", "program": "dft", "energy_above_hull_meV_per_atom": 0, "magnetic_order": "none"}, "notes_on_the_results": {"notes": ["As the potential relaxes it in this supercell, without DFT, the vacancy is lowest at O2. It is 0.35 eV higher at O1. As DFT relaxed O2, an atom moved 0.9 Å, so its energy may be another form's.", "The barrier isn't corrected for the strain between the defect and its periodic copies, which is often worth 0.1 eV. The potential's correction, from a cell of 288 atoms (15.6 Å), wasn't applied, since the potential is too far from HSE06 here.", "For comparison, r²SCAN by the DFT code puts the limiting saddle 0.97 eV above the same form of the vacancy, in the same supercell, where HSE06 has 1.04.", "On the vacancy as r²SCAN had relaxed it, HSE06 found forces of 0.16 eV/Å (rms), and took 1 step, which moved atoms by up to 0.09 Å. On the saddle as r²SCAN had relaxed it, HSE06 found forces of 0.14 eV/Å (rms), and took 1 step, which moved atoms by up to 0.03 Å.", "The potential's own barrier has no value, since the top of a hop that may decide the barrier changes from 1.28 to 1.02 eV between supercells of 48 and 288 atoms. Taken as they stand, its energies give 1.28 eV in this supercell.", "The search follows a limited number of forms and hops, and can miss a lower path. Of 19 candidate hops, 16 were followed to a saddle."]}, "run_times": {"this_property": ["HSE06 single point, 15 runs: from 15 s (12 atoms, 3×3×3 k-mesh) to 97 s (47 atoms, 1 k-point, charged cell) on 16 vCPUs, summing to 9.9 min.", "r²SCAN single point, 34 runs: from 3 s (12 atoms, 3×3×3 k-mesh) to 21 s (47 atoms, 1 k-point, charged cell) on 4 vCPUs (AMD EPYC), summing to 8.3 min.", "The learned potential PET-MAD, relaxations and nudged elastic bands for a vacancy's hops (47 atoms, at least 16 paths, minima and saddles relaxed again with 287 atoms): 14 min on 16 vCPUs (Intel Xeon).", "The learned potential PET-MAD, finite-difference Hessian to precondition DFT's steps, 7 runs (47 atoms): 29 to 33 s each on 4 vCPUs (Intel Xeon), summing to 3.7 min.", "Together these used 7.3 vCPU-hours."]}}